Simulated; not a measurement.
{"formula": "RbBrCl", "space_group": "I4/mmm", "property": "band gap", "method": {"name": "HSE06, without phonons or spin–orbit coupling, but for the values that name the coupling", "program": "dft", "known_error": "In our tests on 150 semiconductors to which it gave 1 to 4 eV, HSE06 missed the measured gap by 0.3 eV on average, and was up to about 1 eV too narrow in ionic ones."}, "notes": ["The change that spin–orbit coupling makes to the gap is from HSE06 made self-consistent with it.", "Coordinates of k are in the reciprocal axes of the conventional cell."], "values": {"band_gap_eV": 3.32, "gap_type": "direct", "valence_top_at": "zone-boundary point k = (0, 0, 1)", "conduction_bottom_at": "zone-boundary point k = (0, 0, 1)", "least_direct_gap_eV": 3.32, "band_gap_with_spin_orbit_eV": 3.31, "least_direct_gap_with_spin_orbit_eV": 3.31}, "structure": {"cell": {"a": 4.467, "c": 21.244}, "sites": [["Rb", "4e", 0, 0, 0.1557], ["Br", "4e", 0, 0, 0.4426], ["Cl", "4e", 0, 0, 0.3097]], "relaxed_in": "r²SCAN+rVV10", "starting_structure": "a calculated one, made by putting other elements into a structure from the Materials Project or the Crystallography Open Database and relaxing it with the learned potential PET-OMat"}, "ground_state": {"method": "r²SCAN+rVV10", "program": "dft", "energy_above_hull_meV_per_atom": 21, "band_gap_eV": 2.66, "magnetic_order": "none"}, "notes_on_the_results": {"notes": ["The valence bands are as high at a point near k = (0.15, 0.04, 1), to within 0.01 eV."]}, "run_times": {"this_property": ["HSE06 single point with band energies (6 atoms, 75 k-points, bands at 5 k-points): 9 s on 16 vCPUs (AMD EPYC).", "r²SCAN+SOC single point with band energies (6 atoms, 25 k-points, with a search for the band edges over many further k-points): 5 s on 16 vCPUs (AMD EPYC).", "HSE06+SOC single point with band energies (6 atoms, 75 k-points, bands at 2 k-points): 54 s on 16 vCPUs (AMD EPYC).", "r²SCAN single point, 2 runs (6 atoms): 3 s (75 k-points) and 6 s (243 k-points) on 4 vCPUs (AMD EPYC).", "r²SCAN single point with band energies, 2 runs (6 atoms, 75 k-points): 5 s (bands at 11 k-points) and 6 s (bands at 50 k-points) on 4 vCPUs (AMD EPYC).", "Together these used 19 vCPU-minutes."]}}